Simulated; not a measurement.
{"formula": "Zn3Sb2", "space_group": "C2/m", "property": "Seebeck coefficient against doping and temperature", "of": {"carriers": "holes"}, "method": {"name": "Boltzmann equation at a constant relaxation time, on HSE06's bands with spin–orbit coupling, as our own script fitted them to its levels and r²SCAN's", "program": "Our DFT code and BoltzTraP2 26.3.1", "known_error": "In our tests on five undoped semimetals at 300 K, it had the wrong sign in two, and missed the measured coefficients by 8 to 79 μV/K, while it gave another, Fe₂VAl, a false gap of about 1 eV. In later tests with our DFT code on ScAs and WSi₂, whose bands overlap by over 1 eV, it had the right signs, and missed their small coefficients by up to 7 μV/K. Our only test on a doped crystal whose bands overlap by over 0.1 eV in r²SCAN was Cu₃SbSe₄, which is really a semiconductor, and there it missed measured coefficients by up to 370 μV/K."}, "notes": ["BoltzTraP2 interpolated the bands from 546 k-points that symmetry leaves distinct, and misses further points near the edges by about 5 meV.", "Each mass is that of one parabolic band with as many holes and the same conductivity or Seebeck coefficient. Those are of the holes alone, and count the undoped crystal's own among them.", "The values without an axis are for grains of all orientations side by side. In so low a symmetry the axes are the conductivity's principal ones, which are found anew at each doping and temperature.", "While one sign of carrier conducts, the coefficient depends on how the relaxation time changes with energy, and not on its length. The second set of values has scattering in proportion to the density of states, which in doped crystals missed measurements by more, nearly always falling short, and sometimes had the wrong sign. Among undoped semimetals it had the measured sign in CoSi, NbP, NbAs, TaAs and ScAs, but on r²SCAN's bands not in Fe₂VAl.", "Doping only moves the Fermi level in the static crystal's bands, which is crude at 10²¹ per cm³. Phonon drag and polarons are left out, and whether the crystal can be so doped or so heated isn't calculated."], "caution": "Some of these results are doubtful; see the notes after them.", "values": {"net_doping_per_cm3": [1e+18, 1e+19, 1e+20, 1e+21], "seebeck_coefficient_microvolt_per_K": {"300 K": [10, 106, 38, null], "600 K": [-38, 9, 83, null], "900 K": [-51, -28, 95, null]}, "seebeck_coefficient_with_scattering_by_density_of_states_microvolt_per_K": {"300 K": [-37, 38, 0, null], "600 K": [-99, -76, 11, null], "900 K": [-98, -95, -22, null]}, "seebeck_coefficient_by_axis_microvolt_per_K": {"best conducting": {"300 K": [23, 119, 27, null], "600 K": [-33, 15, 66, null], "900 K": [-55, -33, 74, null]}, "second": {"300 K": [-18, 76, 42, null], "600 K": [-77, -37, 86, null], "900 K": [-81, -64, 89, null]}, "third": {"300 K": [51, 133, 69, null], "600 K": [95, 136, 129, null], "900 K": [106, 134, 163, null]}}, "conductivity_over_relaxation_time_1e18_per_ohm_m_s": {"300 K": [1.6, 2.3, 8.3, null], "600 K": [4.0, 3.9, 8.5, null], "900 K": [6.5, 6.2, 8.8, null]}, "conductivity_over_relaxation_time_by_axis_1e18_per_ohm_m_s": {"best conducting": {"300 K": [2.6, 4.1, 15, null], "600 K": [6.6, 6.6, 14, null], "900 K": [11, 10, 14, null]}, "second": {"300 K": [1.8, 2.3, 6.1, null], "600 K": [4.3, 3.9, 6.7, null], "900 K": [7.0, 6.5, 7.4, null]}, "third": {"300 K": [0.41, 0.64, 4.3, null], "600 K": [0.95, 1.1, 4.6, null], "900 K": [1.7, 1.8, 5.0, null]}}, "undoped_seebeck_coefficient_microvolt_per_K": {"300 K": -11, "600 K": -44, "900 K": -53}, "undoped_seebeck_coefficient_with_scattering_by_density_of_states_microvolt_per_K": {"300 K": -50, "600 K": -101, "900 K": -98}, "undoped_seebeck_coefficient_by_axis_microvolt_per_K": {"best conducting": {"300 K": 0, "600 K": -38, "900 K": -58}, "second": {"300 K": -37, "600 K": -81, "900 K": -83}, "third": {"300 K": 33, "600 K": 90, "900 K": 102}}, "undoped_conductivity_over_relaxation_time_1e18_per_ohm_m_s": {"300 K": 1.6, "600 K": 4.0, "900 K": 6.5}, "undoped_conductivity_over_relaxation_time_by_axis_1e18_per_ohm_m_s": {"best conducting": {"300 K": 2.6, "600 K": 6.7, "900 K": 11}, "second": {"300 K": 1.8, "600 K": 4.4, "900 K": 7.1}, "third": {"300 K": 0.4, "600 K": 0.94, "900 K": 1.6}}, "undoped_carriers_of_each_sign_per_cm3": {"300 K": 3.7e+18, "600 K": 1.1e+19, "900 K": 2.1e+19}, "fermi_level_below_the_valence_band_top_eV": {"300 K": [0.0, 0.04, 0.18, null], "600 K": [-0.01, 0.01, 0.16, null], "900 K": [-0.03, -0.01, 0.14, null]}, "conductivity_mass_in_electron_masses": {"300 K": [0.14, 0.15, 0.34, null], "600 K": [0.21, 0.22, 0.34, null], "900 K": [0.28, 0.29, 0.36, null]}, "seebeck_mass_in_electron_masses": {"300 K": [0.33, 0.32, 0.27, null], "600 K": [0.31, 0.31, 0.35, null], "900 K": [0.34, 0.35, 0.39, null]}, "highest_power_factor_over_relaxation_time_1e10_W_per_m_K2_s": {"300 K": 3.4, "600 K": 7.7, "900 K": 18}, "doping_at_that_power_factor_per_cm3": {"300 K": 2e+19, "600 K": 7e+20, "900 K": 8e+20}, "seebeck_coefficient_at_that_power_factor_microvolt_per_K": {"300 K": 103, "600 K": 47, "900 K": 69}, "overlap_of_these_bands_eV": 0.01}, "structure": {"cell": {"a": 16.453, "b": 4.404, "c": 7.574, "beta": 115.76}, "sites": [["Zn", "4i", 0.0398, 0, 0.3827], ["Zn", "4i", 0.2109, 0, 0.547], ["Zn", "4i", 0.3622, 0, 0.0239], ["Sb", "4i", 0.1382, 0, 0.8018], ["Sb", "4i", 0.3894, 0, 0.7106]], "relaxed_in": "r²SCAN+rVV10", "starting_structure": "a calculated one from the Open Quantum Materials Database"}, "ground_state": {"method": "r²SCAN+rVV10", "program": "our DFT code", "energy_above_hull_meV_per_atom": 23, "magnetic_order": "none"}, "notes_on_the_results": {"notes": ["The bands are r²SCAN's, corrected by a fit to HSE06's own levels at 61 k-points. Near the edges the fit misses a point that is left out of it by about 24 meV, on average.", "The bands have next to no gap or overlap, against an overlap of 0.13 eV in r²SCAN with spin–orbit coupling. A narrow gap or an overlap can change much with the method, and these results with it. HSE06 was made self-consistent on a thin k-mesh, which can widen a narrow gap by about 0.05 eV.", "Within 0.3 eV of their top, the valence bands have maxima at a point near k = (0.12, 0, −0.1) (2 valleys) and at a point near k = (0, 0.02, 0) (one valley, 0.21 eV lower). Here k is in the reciprocal axes of the conventional cell. Near the valence band's top the fit misses one of HSE06's own levels by 59 meV, so a valley there may be only the fit's, and the holes' masses and coefficients may be well off. Valleys with a barrier of under 15 meV between them count as one.", "If the real crystal has a gap, even HSE06 may leave it too narrow or closed, since the structure was relaxed without one, which can move the bonds that set it.", "The undoped crystal's own electrons and holes change the coefficient by 10 μV/K or more up to 10¹⁹ per cm³ at 300 K, up to 10¹⁹ at 600 K and up to 10²⁰ at 900 K, and the second set's often at heavier doping and lower temperature too. Those values, of which some even have their sign reversed, hang on the overlap, and on giving electrons and holes the same relaxation time.", "The undoped values hang on the overlap, and the coefficient above all on the assumption that electrons and holes have the same relaxation time.", "A null Seebeck coefficient at one doping is where the Fermi level would lie over 0.5 eV beyond the overlap, which wasn't calculated.", "The highest power factor is sought among the dopings of 10¹⁷ to 10²¹ per cm³ that give the coefficient the carriers' own sign, and leave the Fermi level within 0.5 eV of the overlap. At 600 and 900 K it is still rising at one of those limits. At 600 and 900 K its coefficient is under 100 μV/K in size, so the carriers' own conduction of heat would leave a poor thermoelectric.", "The remaining notes are on the crystal's structure and ground state.", "Only estimates put some other structures of this formula higher, so one may still be lower. They rest partly on stored DFT results in ABINIT's r²SCAN and our DFT code's r²SCAN, shifted by a fit to the scale of our DFT code's r²SCAN+rVV10, and partly on a structure that a learned potential relaxed, and DFT didn't.", "The ground state's bands, in r²SCAN+rVV10, touch or overlap only slightly, and that functional can close a real gap."]}, "run_times": {"this_property": ["Our DFT code, r²SCAN single point, 2 runs (10 atoms): 9 s (45 k-points) and 18 s (160 k-points) on 4 vCPUs (AMD EPYC).", "Our DFT code, r²SCAN single point (10 atoms, 384 k-points): 12 s on 16 vCPUs (AMD EPYC).", "Our DFT code, r²SCAN single point with band energies, 3 runs (10 atoms, 192 k-points): from 6 s (bands at 22 k-points) to 18 s (bands at 282 k-points) on 16 vCPUs (AMD EPYC), summing to 33 s.", "Our DFT code, r²SCAN+SOC single point with band energies, 11 runs (10 atoms, 240 k-points): from 23 s (bands at 7 k-points) to 49 s (bands at 99 k-points) on 16 vCPUs (AMD EPYC), summing to 6.8 min.", "Gaussian-process model of a hybrid's correction to the bands, 5 runs: 1 to 2 s each on 4 vCPUs (Intel Xeon), summing to 9 s.", "Our DFT code, HSE06+SOC single point with band energies, 4 runs (10 atoms, 16 k-points, light settings): from 89 s (bands at 12 k-points) to 1.9 min (bands at 18 k-points) on 16 vCPUs (AMD EPYC), summing to 6.4 min.", "BoltzTraP2, band interpolation and Boltzmann transport (10 atoms, 7 bands, 546 irreducible k-points): 16 s on 4 vCPUs (Intel Xeon).", "BoltzTraP2, band interpolation and search for valleys (10 atoms, 7 bands, 546 irreducible k-points): 14 s on 4 vCPUs (Intel Xeon).", "Together these used 3.8 vCPU-hours."]}}